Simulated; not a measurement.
{"formula": "Cu2AlGeTe4", "space_group": "I-42m", "property": "orbital make-up of the electronic states", "method": {"name": "r²SCAN+rVV10, with Löwdin's projections of the states", "program": "our DFT code", "known_error": "In our tests on 61 crystals, our DFT code and VASP agreed within 0.05 eV on a centre and 1 point on a share nine times in ten, but another choice of orbitals often changes a share by 10 to 60% of itself, and typically moves a centre by 0.1 eV, or by 0.3 for an early metal's d and 0.7 for a metal's p."}, "notes": ["Our DFT code projects the states on free atoms' orbitals, made orthogonal by Löwdin's method, and our own script averages over energy, so counts and shares are approximate.", "A shell's centre is the mean energy of the middle 80% of its filled states, over all its element's atoms, and its marks are the means around their 10% and 90% points. Its count includes its share of the bonds, so a formally empty shell has one too.", "Energies are from the Fermi level, and states are counted down to −12 eV, or −17 for Al 3p, Ge 4s, Ge 4p, Te 5s and Te 5p. A shell may have gaps between its marks, so its centre is a mean and needn't be a level. Weight in a distant band can pull a mark far out, and the centre too.", "Densities of states are of both spins, and are converged to about 5%, except beside narrow peaks and in dips. Those at the Fermi level are averaged over about 0.1 eV, so beside a steep edge they take in its tail.", "The rest of the states lies in shells that aren't named, such as most elements' outer s, or in no orbital, as between the atoms. Most metals' empty p shells aren't projected on, so their neighbours' counts and shares take in part of that weight.", "These states are calculated without spin–orbit coupling, which would split Te 5p."], "structure": {"cell": {"a": 6.08, "c": 12.052}, "sites": [["Cu", "4d", 0, 0.5, 0.25], ["Al", "2a", 0, 0, 0], ["Ge", "2b", 0, 0, 0.5], ["Te", "8i", 0.2394, 0.2394, 0.1352]], "relaxed_in": "r²SCAN+rVV10", "starting_structure": "a calculated one from the Alexandria database"}, "values": {"filled_shells": {"Cu 3d": {"electrons_per_atom": 9.8, "centre_eV": -2.66, "lower_mark_eV": -3.8, "upper_mark_eV": -1.5}, "Al 3p": {"electrons_per_atom": 1.8, "centre_eV": null, "lower_mark_eV": null, "upper_mark_eV": -1.8}, "Ge 4s": {"electrons_per_atom": 1.8, "centre_eV": -8.38, "lower_mark_eV": -12.7, "upper_mark_eV": -1.5}, "Ge 4p": {"electrons_per_atom": 2.2, "centre_eV": null, "lower_mark_eV": null, "upper_mark_eV": -1.9}, "Te 5s": {"electrons_per_atom": 1.7, "centre_eV": -12.07, "lower_mark_eV": -12.9, "upper_mark_eV": -7.8}, "Te 5p": {"electrons_per_atom": 4.4, "centre_eV": -3.61, "lower_mark_eV": -6.0, "upper_mark_eV": -1.1}}, "states_at_the_fermi_level_per_eV_per_atom": 0.33, "mean_states_per_eV_per_atom_in_ranges_from_the_fermi_level": {"−1.5 to 0 eV": 0.45, "−0.3 to 0 eV": 0.33, "0 to 0.3 eV": 0.28, "0 to 1.5 eV": 0.16}, "shares_at_the_fermi_level_percent": {"Te 5p": 58, "Ge 4s": 16, "Cu 3d": 11, "Al 3p": 4, "Ge 4p": 3, "Te 5s": 3, "the rest": 4}, "states_at_the_fermi_level_per_eV_per_atom_of_its_element": {"Cu 3d": 0.14, "Al 3p": 0.11, "Ge 4s": 0.42, "Ge 4p": 0.092, "Te 5s": 0.018, "Te 5p": 0.39}}, "ground_state": {"method": "r²SCAN+rVV10", "program": "our DFT code", "energy_above_hull_meV_per_atom": 71, "magnetic_order": "none"}, "notes_on_the_results": {"notes": ["Part of Al 3p lies far down, among the s bands, which pull its lower mark down to −12.3 eV, and can pull its centre too, which comes out at −5.73 eV, so neither is given as a value.", "Part of Ge 4p lies far down, among the s bands, which pull its lower mark down to −10.7 eV, and can pull its centre too, which comes out at −4.38 eV, so neither is given as a value.", "Within 1.5 eV of the Fermi level the density of states, per eV and atom and averaged over about 0.1 eV, is highest (0.74) at the lower end of that range. Within 1.5 eV of the Fermi level it is lowest (0.006) at +0.70 eV."]}, "run_times": {"this_property": ["Our DFT code, r²SCAN+rVV10 single point with density of states (8 atoms, 7×7×7 k-mesh, 12×12×12 k-mesh for the density of states): 34 s on 16 vCPUs (AMD EPYC)."]}}